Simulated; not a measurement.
{"series": "Ions by the loss of Cp from MCp(C2H4)2, in the gas", "what_changes": "the central atom, M", "about": "These values are gathered from the members' own records, and the series may have further members that aren't given here. A pair of members is compared in the methods that have both. The methods disagree on it if two put it in opposite orders, each by more than any stated margin, and it's otherwise too close to tell if one is within that margin. Signs are counted likewise. A percentage is null where the mean size is within the margin. Agreement between methods doesn't show that they're right.", "quantities": [{"quantity": "the threshold at 0 K of dissociative attachment, with the electron on what is lost, in eV", "methods_and_checks": ["A threshold is the least energy that an electron has to bring for the parts at rest, with no barrier or resonance calculated, and a negative one means that the step gives out energy. Single points in PySCF, in a triple-zeta basis with diffuse functions (quadruple zeta for CCSD(T)), on ωB97X-D3(BJ) structures, with a shared spin–orbit shift and, unless the value is vertical, zero-point energy. A member may never have been made. Each ion has the lowest form that any start reached. Other isomers weren't searched for, and may lie lower. Thresholds of attachment aren't checked against measurements."], "members": [{"member": "e⁻ + CoCp(C2H4)2 → Co(C2H4)2 + Cp⁻", "note": "The double hybrid lies 1.66 eV outside the other functionals' range for this value. Either side may be wrong, as where one determinant describes a species badly. In ωB97M-V, Co(C2H4)2 is a mixture of spins (⟨S²⟩ is 0.93, against 0.75 for a pure doublet), and no energy is corrected for that.", "ωB97M-V": 0.95, "PBE0-D3(BJ)": 0.92, "r²SCAN-D4": 1.27, "B2GP-PLYP-D3(BJ)": 2.94}, {"member": "e⁻ + RhCp(C2H4)2 → Rh(C2H4)2 + Cp⁻", "ωB97M-V": 1.55, "PBE0-D3(BJ)": 1.62, "r²SCAN-D4": 1.76, "B2GP-PLYP-D3(BJ)": 1.98}, {"member": "e⁻ + IrCp(C2H4)2 → Ir(C2H4)2 + Cp⁻", "ωB97M-V": 1.94, "PBE0-D3(BJ)": 2.01, "r²SCAN-D4": 1.89, "B2GP-PLYP-D3(BJ)": 2.19}], "agreement": {"margin": 0.05, "all methods": {"on_each_member's_sign": {"agree": 3, "disagree": 0}, "on_each_pair's_order": {"agree": 1, "disagree": 2}}, "PBE0-D3(BJ) against ωB97M-V": {"on_each_member's_sign": {"agree": 3, "disagree": 0}, "on_each_pair's_order": {"agree": 3, "disagree": 0}, "mean_difference": 0.0367, "mean_absolute_difference_as_percent_of_the_mean_size": 3.8, "mean_absolute_difference_in_changes_between_members_as_percent_of_their_mean_size": 10.1}, "r²SCAN-D4 against ωB97M-V": {"on_each_member's_sign": {"agree": 3, "disagree": 0}, "on_each_pair's_order": {"agree": 3, "disagree": 0}, "mean_difference": 0.16, "mean_absolute_difference_as_percent_of_the_mean_size": 13.1, "mean_absolute_difference_in_changes_between_members_as_percent_of_their_mean_size": 37.4}, "B2GP-PLYP-D3(BJ) against ωB97M-V": {"on_each_member's_sign": {"agree": 3, "disagree": 0}, "on_each_pair's_order": {"agree": 1, "disagree": 2}, "mean_difference": 0.89, "mean_absolute_difference_as_percent_of_the_mean_size": 60.1, "mean_absolute_difference_in_changes_between_members_as_percent_of_their_mean_size": 175.8}}}, {"quantity": "the threshold at 0 K of dissociative ionisation, in eV", "methods_and_checks": ["A threshold is the least energy that an electron has to bring for the parts at rest, with no barrier or resonance calculated, and a negative one means that the step gives out energy. Single points in PySCF, in a triple-zeta basis with diffuse functions (quadruple zeta for CCSD(T)), on ωB97X-D3(BJ) structures, with a shared spin–orbit shift and, unless the value is vertical, zero-point energy. A member may never have been made. Each ion has the lowest form that any start reached. Other isomers weren't searched for, and may lie lower. The check that follows covers only the members that are marked as within it. On 16 measured thresholds of dissociative ionisation (of halomethanes, three hydrides and three carbonyls), ωB97M-V is off by a mean of 0.25 eV (2.1%), which passes the limit of 3% that was set beforehand, as do its trends."], "members": [{"member": "e⁻ + CoCp(C2H4)2 → Co(C2H4)2⁺ + Cp + 2 e⁻", "ωB97M-V": 8.58, "PBE0-D3(BJ)": 8.58, "r²SCAN-D4": 9.26, "B2GP-PLYP-D3(BJ)": 9.83}, {"member": "e⁻ + RhCp(C2H4)2 → Rh(C2H4)2⁺ + Cp + 2 e⁻", "note": "The methods disagree on the spin of Rh(C2H4)2⁺: the triplet is lower in ωB97M-V, by up to 0.07 eV. The relaxed Rh(C2H4)2⁺ is taken as the singlet in every method.", "ωB97M-V": 10.29, "PBE0-D3(BJ)": 10.23, "r²SCAN-D4": 10.24, "B2GP-PLYP-D3(BJ)": 10.67}, {"member": "e⁻ + IrCp(C2H4)2 → Ir(C2H4)2⁺ + Cp + 2 e⁻", "note": "The triplet of Ir(C2H4)2⁺ lies too close to its singlet to be sure of its spin.", "ωB97M-V": 11.31, "PBE0-D3(BJ)": 11.18, "r²SCAN-D4": 11.04, "B2GP-PLYP-D3(BJ)": 11.45}], "agreement": {"margin": 0.05, "all methods": {"on_each_member's_sign": {"agree": 3, "disagree": 0}, "on_each_pair's_order": {"agree": 3, "disagree": 0}}, "PBE0-D3(BJ) against ωB97M-V": {"on_each_member's_sign": {"agree": 3, "disagree": 0}, "on_each_pair's_order": {"agree": 3, "disagree": 0}, "mean_difference": -0.0633, "mean_absolute_difference_as_percent_of_the_mean_size": 0.6, "mean_absolute_difference_in_changes_between_members_as_percent_of_their_mean_size": 4.8}, "r²SCAN-D4 against ωB97M-V": {"on_each_member's_sign": {"agree": 3, "disagree": 0}, "on_each_pair's_order": {"agree": 3, "disagree": 0}, "mean_difference": 0.12, "mean_absolute_difference_as_percent_of_the_mean_size": 3.3, "mean_absolute_difference_in_changes_between_members_as_percent_of_their_mean_size": 34.8}, "B2GP-PLYP-D3(BJ) against ωB97M-V": {"on_each_member's_sign": {"agree": 3, "disagree": 0}, "on_each_pair's_order": {"agree": 3, "disagree": 0}, "mean_difference": 0.59, "mean_absolute_difference_as_percent_of_the_mean_size": 5.9, "mean_absolute_difference_in_changes_between_members_as_percent_of_their_mean_size": 40.7}}}, {"quantity": "the threshold at 0 K of dissociative attachment, with the electron on what remains, in eV", "methods_and_checks": ["A threshold is the least energy that an electron has to bring for the parts at rest, with no barrier or resonance calculated, and a negative one means that the step gives out energy. Single points in PySCF, in a triple-zeta basis with diffuse functions (quadruple zeta for CCSD(T)), on ωB97X-D3(BJ) structures, with a shared spin–orbit shift and, unless the value is vertical, zero-point energy. A member may never have been made. Each ion has the lowest form that any start reached. Other isomers weren't searched for, and may lie lower. Thresholds of attachment aren't checked against measurements."], "members": [{"member": "e⁻ + CoCp(C2H4)2 → Co(C2H4)2⁻ + Cp", "note": "The double hybrid lies 1.43 eV outside the other functionals' range for this value. Either side may be wrong, as where one determinant describes a species badly. In the reference determinant of B2GP-PLYP-D3(BJ), Co(C2H4)2⁻ is a mixture of spins (⟨S²⟩ is 2.34, against 2.00 for a pure triplet), which makes B2GP-PLYP-D3(BJ) less sure.", "ωB97M-V": 2.47, "PBE0-D3(BJ)": 2.27, "r²SCAN-D4": 2.6, "B2GP-PLYP-D3(BJ)": 4.03}, {"member": "e⁻ + RhCp(C2H4)2 → Rh(C2H4)2⁻ + Cp", "ωB97M-V": 2.43, "PBE0-D3(BJ)": 2.36, "r²SCAN-D4": 2.29, "B2GP-PLYP-D3(BJ)": 2.52}, {"member": "e⁻ + IrCp(C2H4)2 → Ir(C2H4)2⁻ + Cp", "ωB97M-V": 3.05, "PBE0-D3(BJ)": 2.95, "r²SCAN-D4": 2.76, "B2GP-PLYP-D3(BJ)": 3.09}], "agreement": {"margin": 0.05, "all methods": {"on_each_member's_sign": {"agree": 3, "disagree": 0}, "on_each_pair's_order": {"agree": 1, "disagree": 2}}, "PBE0-D3(BJ) against ωB97M-V": {"on_each_member's_sign": {"agree": 3, "disagree": 0}, "on_each_pair's_order": {"agree": 2, "disagree": 0, "too_close_to_tell": 1}, "mean_difference": -0.123, "mean_absolute_difference_as_percent_of_the_mean_size": 4.7, "mean_absolute_difference_in_changes_between_members_as_percent_of_their_mean_size": 21.0}, "r²SCAN-D4 against ωB97M-V": {"on_each_member's_sign": {"agree": 3, "disagree": 0}, "on_each_pair's_order": {"agree": 2, "disagree": 0, "too_close_to_tell": 1}, "mean_difference": -0.1, "mean_absolute_difference_as_percent_of_the_mean_size": 7.0, "mean_absolute_difference_in_changes_between_members_as_percent_of_their_mean_size": 67.7}, "B2GP-PLYP-D3(BJ) against ωB97M-V": {"on_each_member's_sign": {"agree": 3, "disagree": 0}, "on_each_pair's_order": {"agree": 1, "disagree": 1, "too_close_to_tell": 1}, "mean_difference": 0.563, "mean_absolute_difference_as_percent_of_the_mean_size": 21.3, "mean_absolute_difference_in_changes_between_members_as_percent_of_their_mean_size": 245.2}}}]}